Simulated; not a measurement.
{"formula": "HfIrCuSn", "space_group": "F-43m", "property": "Mössbauer parameters", "of": {"nucleus": "119Sn"}, "method": {"name": "r²SCAN", "program": "dft", "known_error": "In our tests its isomer shifts missed 27 measured ones by 0.12 mm/s on average, and its splittings were typically a quarter off, and too large for tin(II)."}, "notes": ["The parameters are for atoms at rest. Velocities are for the γ ray of 23.87 keV.", "The isomer shift is against CaSnO₃ or SnO₂, from the density at the nucleus by a straight line that is fitted to the measured shifts of 27 sites. How well it ranks similar crystals hasn't been tested.", "The values leave out spin–orbit coupling.", "The remaining notes are on the crystal's structure and ground state.", "In an intermetallic compound, boride, carbide or silicide of a transition metal, the gap in r²SCAN can be too wide as well as too narrow."], "values": {"sites": {"Sn": {"isomer_shift_mm_per_s": 1.14, "quadrupole_splitting_mm_per_s": 0}}}, "structure": {"cell": {"a": 6.436}, "sites": [["Hf", "4a", 0, 0, 0], ["Ir", "4c", 0.25, 0.25, 0.25], ["Cu", "4d", 0.75, 0.75, 0.75], ["Sn", "4b", 0.5, 0.5, 0.5]], "relaxed_in": "r²SCAN", "starting_structure": "a calculated one from the Open Quantum Materials Database"}, "ground_state": {"method": "r²SCAN", "program": "dft", "energy_above_hull_meV_per_atom": 103, "magnetic_order": "none"}, "notes_on_the_results": {"notes": ["By Löwdin's projections, Sn's valence shell holds 1.28 s and 3.16 p electrons. These counts move charge from anions to cations, so they compare only between sites with like neighbours, and to about 0.03 electron. In a few test crystals an s electron was worth about +3.6 mm/s of shift, and a p electron −0.4."]}, "run_times": {"this_property": ["r²SCAN single point with electric field gradients (4 atoms, 8×8×8 k-mesh): 6 s on 4 vCPUs (AMD EPYC).", "r²SCAN single point (4 atoms, 8×8×8 k-mesh): 8 s on 4 vCPUs (AMD EPYC).", "Together these used 56 vCPU-seconds."]}}